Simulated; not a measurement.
{"formula": "BaAlB4O8(OH)·H2O", "space_group": "C2/c", "property": "band gap", "method": {"name": "HSE06, without phonons or spin–orbit coupling, but for the values that name the coupling", "program": "dft"}, "notes": ["HSE06's band edges were sought on its k-mesh, at points where the ground state's bands lie at or near their edges, and where its own levels pointed to a narrower gap. So a place that symmetry doesn't fix is usually taken from those bands, and is only rough.", "Coordinates of k are in the reciprocal axes of the conventional cell."], "structure": {"cell": {"a": 12.424, "b": 7.13, "c": 19.175, "beta": 107.82}, "sites": [["Ba", "8f", 0.2019, 0.1833, 0.1013], ["Al", "8f", 0.1487, 0.1869, 0.4428], ["H", "8f", 0.0396, 0.2075, 0.2015], ["H", "8f", 0.1003, 0.0767, 0.7949], ["H", "8f", 0.1531, 0.1859, 0.7419], ["B", "8f", 0.0052, 0.4943, 0.0776], ["B", "8f", 0.054, 0.1813, 0.9291], ["B", "8f", 0.1516, 0.2532, 0.602], ["B", "8f", 0.166, 0.2341, 0.2961], ["O", "8f", 0.0214, 0.3129, 0.4377], ["O", "8f", 0.0547, 0.1234, 0.5878], ["O", "8f", 0.0804, 0.3723, 0.9302], ["O", "8f", 0.1054, 0.1769, 0.3398], ["O", "8f", 0.1156, 0.45, 0.5981], ["O", "8f", 0.1217, 0.2321, 0.2205], ["O", "8f", 0.1295, 0.1975, 0.7862], ["O", "8f", 0.1437, 0.0645, 0.9508], ["O", "8f", 0.2122, 0.2157, 0.549], ["O", "8f", 0.2239, 0.2048, 0.6765]], "relaxed_in": "r²SCAN", "starting_structure": "a calculated one from the Materials Project"}, "values": {"band_gap_eV": 7.28, "gap_type": "indirect", "valence_top_at": "near k = (0.97, 0.17, −0.89)", "conduction_bottom_at": "Γ", "least_direct_gap_eV": 7.37, "least_direct_gap_at": "Γ", "band_gap_with_spin_orbit_eV": 7.28}, "ground_state": {"method": "r²SCAN", "program": "dft", "energy_above_hull_meV_per_atom": 3, "band_gap_eV": 6.14, "magnetic_order": "none"}, "notes_on_the_results": {"notes": ["Spin–orbit coupling doesn't change the gap in r²SCAN on this structure, and so is taken not to change HSE06's."], "on_the_method": {"known_error": "In our tests on 19 crystals other than halides to which it gave over 6 eV, HSE06 missed the measured gap, mostly an edge of absorption, by 0.65 eV on average, and was usually too narrow."}}, "run_times": {"this_property": ["HSE06 single point with band energies (76 atoms, 9 k-points, bands at 6 k-points): 38 s on 32 vCPUs (AMD EPYC).", "r²SCAN+SOC single point with band energies (76 atoms, 15 k-points, with a search for the band edges over many further k-points): 56 s on 16 vCPUs (AMD EPYC).", "Together these used 35 vCPU-minutes.", "Of these, the runs added for a study of the band edges with spin–orbit coupling (methods run: r²SCAN+SOC) used 15 vCPU-minutes.", "A calculation may also rest on runs that weren't added for it."]}}